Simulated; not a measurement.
{"property": "cleavage", "host": "MoSi2", "host_structure": "C40", "plane": "(1 0 -1 1)", "series": ["The cleavage of C40 MoSi2", "The cleavage of C40 crystals on (1 0 -1 1)"], "definition": "The work of separation is the energy to part the crystal at a cut, per unit area, and so is the sum of the two new faces' energies. The rigid one moves the two sides apart with no atom relaxed, and the traction is its slope with the opening. The cut is the one with the lowest relaxed work that was found in the plane's own cell, and the lowest work also counts any wider cell that was searched. Griffith's toughness is the stress intensity at which a sharp mode-I crack on this plane releases the lowest work, by anisotropic elasticity in plane strain. It is given as a range over the directions of the crack's front. It leaves out lattice trapping and plastic flow, so a ductile metal's real toughness is far higher. The z axis is the plane's normal, so a slab's upper face is (1 0 -1 1).", "method": "r²SCAN in VASP 6.6.1 (a patched build), on 45 atoms that are 17.0 Å thick, in a cell of 4.58 × 8.02 Å at 73°, with about 12.5 Å of vacuum once they're apart. The learned potential PET-MAD ranked 21 cuts of the plane's own cell, and searched the lowest for other forms, in 184 relaxations from shakes and bursts of heat. No wider cell was searched. r²SCAN then relaxed the starts that are listed, and every value and structure here is DFT's. No atom was added or removed, and a reconstruction of a longer period would be missed. Proposed forms in which a layer peels off were left out, since in a metastable crystal they begin another phase. So were clean faces on which the search's heat or hard shakes had put an atom on another element's site, or sunk one metal below another, which takes diffusion. The slab's middle, with 11 of its atoms, was held as in the crystal. The rest was relaxed on 15 k-points, and the energy is on 45 k-points, with Methfessel–Paxton smearing of 0.2 eV and, where its faces differ, a dipole correction. A relaxation had that only if the slab has a gap and its two vacuum levels differ by over 1 eV. The closed cell has the same points in the plane, and its cut was opened by lengthening its third vector, with fewer points along that as it opens, which can move the curve's tail by up to 3% of the work. All values are from plane waves to 600 eV and the PAW datasets Mo_sv_GW and Si. Stresses were corrected for the basis's Pulay stress. Moments, parallel on each face, were tried on any d elements among the atoms that lose bonds. A magnetic state is given if it's over 4 meV lower, so where moments are just setting in, a traction can be too high by a few per cent of the peak. PBEsol, RPBE and r²SCAN+rVV10 repeated the key energies, and the traction at r²SCAN's peak, as single points on its structures, strained to their own lattices, but for r²SCAN+rVV10, which is on r²SCAN's. The other functionals had the starting moments of r²SCAN's magnetic states, and tried no others. Bader's charges are from critic2. Neighbours are listed out to 3.11 Å, or to 1.22 times the nearest one's distance if that is more, and gaps are those on the k-mesh. There is no spin–orbit coupling, zero-point motion or temperature.", "known_errors": "The main method missed its check against published measurements, most of them taken from abstracts or at second hand: Griffith's toughness was off by 64% (1.3 MPa√m) at the median of 12 measured planes of metallic crystals, and too low in 9, as plastic flow adds to the real one, and the order was right in 60% of the pairs whose measurements differ by over 30%. The plane of lowest toughness was one that is seen to cleave most readily in 36 of 47 crystals. In a sample of planes, a finer k-mesh or a thicker slab moved the work by under 1%, but by 3% where a face reconstructs deeply. Single points in a second code, our DFT code, on the same structures gave most works within 2%, and all within about 4%. With dispersion a slab still attracts its images: twice the vacuum raised such functionals' works by up to 0.013 J/m², which is 3% of a layered crystal's. A harder search of the wider cells was then added wherever a wider form competes, except in metallic elements, but such a plane may have a still lower one. The traction is that of the cut of the lowest rigid work, and on the learned potential another cut's peak is over 10% lower in 4% of planes.", "doubts": ["Some of these results are doubtful; see the notes after them."], "rigid_work_of_separation_J_per_m2": {"r2SCAN": 4.77, "PBEsol": 5.11, "RPBE": 4.17, "r2SCAN+rVV10": 5.34}, "relaxed_work_of_separation_J_per_m2": {"r2SCAN": 4.29, "PBEsol": 4.69, "RPBE": 3.74, "r2SCAN+rVV10": 4.86}, "agreement_on_the_lowest_work": "The methods span 1.12 J/m², or 25% of their mean size.", "peak_traction_GPa": {"r2SCAN": 36.2, "PBEsol": 36.4, "RPBE": 32.4, "r2SCAN+rVV10": 37.2}, "agreement_on_the_traction": "The methods span 4.8 GPa, or 14% of their mean size.", "opening_at_the_peak_r2SCAN_ang": 0.55, "Griffith_toughness_r2SCAN_MPa_sqrt_m": [1.32, 1.35], "stiffness_along_the_normal_r2SCAN_GPa": 443, "cut": {"bonds_broken_in_the_cell": "4 Si–Si of 2.55 Å, 4 Mo–Si of 2.57 Å, 2 Si–Si of 2.60 Å, 4 Mo–Si of 2.64 Å, 4 Si–Si of 2.67 Å, 2 Mo–Si of 2.67 Å", "outermost_atoms": "1 Si on both faces", "shape": "it shares one atomic plane's atoms between the sides", "bonds_broken_per_nm2": 56.8, "rigid_work_per_broken_bond_r2SCAN_eV": 0.52}, "perfect_crystal_r2SCAN": {"space_group": "P6_222 (180)", "conventional_cell_to_which_the_indices_refer": {"a_ang": 4.584, "c_ang": 6.577, "gamma": 120.0}, "atoms": [{"element": "Mo", "neighbours_ang": "4 Si at 2.567, 4 Si at 2.635, 2 Si at 2.669", "bader_charge_e": 0.14}, {"element": "Si", "neighbours_ang": "2 Si at 2.549, 2 Mo at 2.567, 1 Si at 2.601, 2 Mo at 2.635, 1 Mo at 2.669, 2 Si at 2.670", "bader_charge_e": -0.07}]}, "rigid_opening_r2SCAN": {"columns": ["opening_ang", "energy_J_per_m2", "traction_GPa", "largest_moment_muB"], "rows": ["0 | 0.0 | -0.03 | –", "0.15 | 0.16 | 19.7 | –", "0.3 | 0.547 | 30.8 | –", "0.45 | 1.05 | 35.5 | –", "0.55 | 1.41 | 36.2 | –", "0.6 | 1.59 | 36.0 | –", "0.8 | 2.283 | 32.7 | –", "1.05 | 3.012 | 25.1 | –", "1.4 | 3.697 | 14.5 | –", "1.9 | 4.187 | 6.41 | –", "2.6 | 4.5 | 2.96 | –", "3.6 | 4.691 | 1.1 | 0.21", "apart | 4.774 | – | 0.24"]}, "starts_on_the_coarser_mesh_r2SCAN": [{"start": "the rigid cut", "work_J_per_m2": 4.29, "ended": "as the one given"}, {"start": "the rigid cut", "cut": {"bonds_broken_in_the_cell": "2 Si–Si of 2.55 Å, 4 Mo–Si of 2.57 Å, 1 Si–Si of 2.60 Å, 4 Mo–Si of 2.64 Å, 4 Si–Si of 2.67 Å, 3 Mo–Si of 2.67 Å", "outermost_atoms": "1 Si on the upper face and 2 Si on the lower", "gap_between_its_atomic_planes_ang": 0.58}, "work_J_per_m2": 4.3}, {"start": "a shake of the best", "work_J_per_m2": 4.29}], "relaxed_slab_r2SCAN": {"work_function_eV": 4.65, "outermost_atoms_of_either_face": [{"element": "Si", "depth_ang": 0.0, "moved_outwards_ang": -0.11, "moved_sideways_ang": 0.56, "neighbours_ang": "1 Si at 2.380, 1 Mo at 2.532, 1 Mo at 2.549, 1 Si at 2.694, 1 Mo at 2.836", "bader_charge_e": -0.1}, {"element": "Si", "depth_ang": 0.51, "moved_outwards_ang": -0.03, "moved_sideways_ang": 0.06, "neighbours_ang": "1 Si at 2.496, 1 Si at 2.587, 2 Mo at 2.603, 1 Mo at 2.643, 1 Si at 2.694, 1 Si at 3.073", "bader_charge_e": -0.16}, {"element": "Si", "depth_ang": 1.02, "moved_outwards_ang": -0.01, "moved_sideways_ang": 0.11, "neighbours_ang": "1 Si at 2.508, 1 Mo at 2.521, 1 Mo at 2.532, 1 Mo at 2.597, 1 Si at 2.666, 1 Mo at 2.753", "bader_charge_e": -0.14}, {"element": "Mo", "depth_ang": 1.1, "moved_outwards_ang": -0.07, "moved_sideways_ang": 0.08, "neighbours_ang": "1 Si at 2.490, 2 Si at 2.532, 1 Si at 2.549, 1 Si at 2.588, 1 Si at 2.607, 1 Si at 2.636, 1 Si at 2.710", "bader_charge_e": 0.23}, {"element": "Mo", "depth_ang": 1.61, "moved_outwards_ang": -0.02, "moved_sideways_ang": 0.07, "neighbours_ang": "2 Si at 2.517, 1 Si at 2.541, 1 Si at 2.571, 1 Si at 2.599, 1 Si at 2.631, 2 Si at 2.647", "bader_charge_e": 0.23}], "structure": {"cell_ang": [[4.584, 0.0, 0.0], [2.292, 7.682, 0.0], [0.0, 0.0, 29.5]], "atoms_ang": ["Mo -1.156 -3.700 8.574", "Si -1.174 -1.096 8.596", "Si 2.291 1.774 8.974", "Si -1.141 -1.922 6.365", "Si 1.178 -3.022 9.668", "Si -2.352 0.431 6.871", "Si -3.357 -4.401 7.388", "Mo 1.161 -1.871 7.460", "Mo -0.035 1.056 7.977", "Mo 1.144 -1.616 11.923", "Si 1.125 0.945 11.921", "Si 4.584 3.827 12.463", "Si 1.185 -0.449 9.622", "Si 3.458 -0.925 13.067", "Si -0.013 2.461 10.226", "Si -1.166 -2.340 10.767", "Mo 3.427 0.254 10.808", "Mo 2.294 3.156 11.377", "Mo 3.438 0.437 15.323", "Si 3.418 3.004 15.333", "Si 6.876 5.889 15.870", "Si 3.458 1.624 13.047", "Si 5.750 1.127 16.466", "Si 2.292 4.544 13.643", "Si 1.126 -0.252 14.180", "Mo 5.730 2.314 14.190", "Mo 4.584 5.217 14.757", "Mo 5.719 2.498 18.705", "Si 5.710 5.091 18.746", "Si 9.155 7.973 19.287", "Si 5.750 3.676 16.446", "Si 8.061 3.200 19.891", "Si 4.584 6.606 17.050", "Si 3.417 1.807 17.592", "Mo 8.020 4.367 17.590", "Mo 6.878 7.277 18.136", "Mo 8.037 4.622 22.053", "Si 8.103 7.153 22.125", "Si 11.401 10.002 22.642", "Si 8.054 5.773 19.845", "Si 10.320 4.674 23.148", "Si 6.876 8.659 20.540", "Si 5.702 3.847 20.917", "Mo 10.304 6.451 20.939", "Mo 9.134 9.377 21.536"]}}, "notes_on_the_results": {"doubts": ["From either of two starts, a single point for PBEsol's value kept under half the moments of the state that it repeats, so it may be another magnetic state's.", "From either of two starts, a single point for RPBE's value kept under half the moments of the state that it repeats, so it may be another magnetic state's.", "r²SCAN gave the host's atoms at the faces moments of up to 0.24 μB, though the crystal isn't a magnet. It tends to overstate metals' magnetism.", "This crystal was treated as a metal, though r²SCAN gives it a gap of about 0.2 eV, so no hybrid was run."]}, "run_times": ["r²SCAN relaxation of the crystal, in VASP (9 atoms): 336 s on 32 vCPUs (AMD EPYC).", "a search of cuts and their faces on the learned potential PET-MAD (45 atoms): 678 s on 16 vCPUs (Intel Xeon).", "r²SCAN relaxation of a slab, in VASP, 2 runs (45 atoms): 1,792 to 2,203 s each on 32 vCPUs (AMD EPYC).", "r²SCAN trial of moments, in VASP, 2 runs (45 atoms): 1,262 to 1,272 s each on 32 vCPUs (AMD EPYC, Intel Xeon).", "r²SCAN relaxation of a slab, from a shake, in VASP (45 atoms): 1,620 s on 32 vCPUs (AMD EPYC).", "r²SCAN single point of a slab, in VASP, 4 runs (45 atoms): 675 to 4,116 s each on 32 vCPUs (AMD EPYC, Intel Xeon).", "r²SCAN single point of the closed cell, in VASP (45 atoms): 615 s on 32 vCPUs (Intel Xeon).", "r²SCAN single point of a partly opened cut, in VASP, 11 runs (45 atoms): 723 to 4,398 s each on 32 vCPUs (AMD EPYC, Intel Xeon).", "PBEsol relaxation of the crystal, in VASP (9 atoms): 80 s on 32 vCPUs (AMD EPYC).", "PBEsol single point of the closed cell, in VASP (45 atoms): 801 s on 32 vCPUs (AMD EPYC).", "PBEsol single point of a slab, in VASP, 3 runs (45 atoms): 917 to 2,213 s each on 32 vCPUs (AMD EPYC).", "PBEsol single point of a partly opened cut, in VASP (45 atoms): 674 s on 32 vCPUs (Intel Xeon).", "RPBE relaxation of the crystal, in VASP (9 atoms): 117 s on 32 vCPUs (Intel Xeon).", "RPBE single point of the closed cell, in VASP (45 atoms): 1,836 s on 32 vCPUs (AMD EPYC).", "RPBE single point of a slab, in VASP, 3 runs (45 atoms): 1,374 to 3,000 s each on 32 vCPUs (AMD EPYC).", "RPBE single point of a partly opened cut, in VASP (45 atoms): 631 s on 32 vCPUs (Intel Xeon).", "r²SCAN+rVV10 single point of the closed cell, in VASP (45 atoms): 1,120 s on 32 vCPUs (Intel Xeon).", "r²SCAN+rVV10 single point of a slab, in VASP, 2 runs (45 atoms): 1,350 to 3,089 s each on 32 vCPUs (AMD EPYC, Intel Xeon).", "r²SCAN+rVV10 single point of a partly opened cut, in VASP (45 atoms): 994 s on 32 vCPUs (AMD EPYC).", "r²SCAN phonons and stiffness of the unstrained crystal, in VASP (36 atoms): 5,194 s on 32 vCPUs (AMD EPYC)."]}